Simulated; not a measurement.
{"formula": "K2PbGeBr6", "space_group": "R3", "property": "relaxed structure and formation energy", "method": {"name": "r²SCAN+rVV10", "program": "dft"}, "notes": ["A learned potential took the relaxation's first steps, and DFT finished it. No distortion of lower symmetry was looked for, except any that an order of spins or orbitals brings, so the crystal may be unstable against one.", "The values with spin–orbit coupling rest on a further run, with no atom moved. All the others leave it out. In our tests on four compounds of Pb, formation energies lay 0.12 eV per atom below measured enthalpies on average without the coupling, and 0.03 below with it.", "The hull is built from a list of measured and predicted phases of these elements, in the same method. Most of those were relaxed by a learned potential and then loosely by DFT, which in a few left the potential's cell as it was.", "Without spin–orbit coupling, which lowers free atoms of Tl, Pb, Bi and Po, the cohesive energy is too high.", "A label such as K1 counts that element's sites, in the structure's order.", "The formation energy is relative to bcc K, fcc Pb, diamond Ge and solid Br₂.", "Our list of phases has no other structure of this formula, so none was compared.", "Without spin–orbit coupling, the gap in r²SCAN+rVV10 of a halide of Tl or Pb is typically about 10% too narrow.", "With spin–orbit coupling a gap in r²SCAN+rVV10 is usually too narrow, so it needn't be nearer the real one than the gap without."], "values": {"formation_energy_eV_per_atom": -1.258, "energy_above_hull_meV_per_atom": 51, "cohesive_energy_eV_per_atom": 3.05, "band_gap_eV": 2.03, "gap_is_direct": true, "least_direct_gap_eV": 2.03, "density_g_per_cm3": 4.03, "volume_Å3_per_atom": 34.52, "magnetic_order": "none", "formation_energy_with_spin_orbit_eV_per_atom": -1.228, "band_gap_with_spin_orbit_eV": 1.33, "least_direct_gap_with_spin_orbit_eV": 1.33, "dimensions_of_bonding": 3, "is_polar": true, "nearest_neighbours_Å": {"Ge–Br": 2.79, "Pb–Br": 2.98, "K–Br": 3.24}, "neighbours": {"K1": "6 Br (3 at 3.24 and 3 at 3.43 Å)", "K2": "6 Br (3 at 3.26 and 3 at 3.41 Å)", "Pb": "6 Br (3 at 2.98 and 3 at 3.01 Å) [PbBr₆ octahedron, angles 87 to 96°]", "Ge": "6 Br at 2.79 Å [GeBr₆ octahedron, angles 88 to 95°]", "Br1": "1 Ge at 2.79 Å, 1 Pb at 3.01 Å and 2 K at 3.26 and 3.43 Å", "Br2": "1 Ge at 2.79 Å, 1 Pb at 2.98 Å and 2 K at 3.24 and 3.41 Å"}, "lowest_mixture_of_other_formulas": [{"formula": "K3Ge2Br7", "space_group": "P2_1/c", "share_of_atoms": 0.6, "formation_energy_eV_per_atom": -1.308, "structure_is_by_analogy": true}, {"formula": "KPb2Br5", "space_group": "P2_1/c", "share_of_atoms": 0.4, "formation_energy_eV_per_atom": -1.308, "structure_is_from": "the Materials Project"}], "energy_above_that_mixture_meV_per_atom": 51}, "structure": {"cell": {"a": 7.859, "c": 19.363}, "sites": [["K", "3a", 0, 0, 0], ["K", "3a", 0, 0, 0.4979], ["Pb", "3a", 0, 0, 0.2185], ["Ge", "3a", 0, 0, 0.7166], ["Br", "9b", 0.0035, 0.4055, 0.4594], ["Br", "9b", 0.0811, 0.7227, 0.2974]], "relaxed_in": "r²SCAN+rVV10", "before_relaxation": {"source": "a calculated one from the Alexandria database", "space_group": "R3", "cell": {"a": 7.904, "c": 20.548}, "sites": [["K", "3a", 0, 0, 0], ["K", "3a", 0, 0, 0.5005], ["Pb", "3a", 0, 0, 0.2159], ["Ge", "3a", 0, 0, 0.7163], ["Br", "9b", 0.0126, 0.4122, 0.4509], ["Br", "9b", 0.0758, 0.7275, 0.2894]]}}, "notes_on_the_results": {"notes": ["Through its 6 Br, Pb shares corners with 6 Ge. Through its 6 Br, Ge shares corners with 6 Pb. That count leaves out K.", "No moments survive from a start with parallel spins.", "The band gap is direct, at Γ."], "on_the_method": {"known_error": "On compounds with a large volume per atom in our tests, it missed measured formation enthalpies by 0.06 eV per atom and volumes by 1.7% on average. Its competing phases and elements may have used any of our builds. Put on one zero, their energies agreed within 0.13 meV per atom in nine of ten, but about one magnetic run in fifty ended in another state."}}, "run_times": {"relaxation_and_ground_state": ["The learned potential PET-MAD, first guess at the structure, which DFT may not use (10 atoms): 5 s on 4 vCPUs (AMD EPYC).", "r²SCAN+rVV10 single point, 3 runs (10 atoms): from 8 s (16 k-points) to 18 s (5×5×5 k-mesh) on 4 vCPUs (Intel Xeon), summing to 44 s.", "r²SCAN+rVV10 relaxation (10 atoms, 3×3×3 k-mesh, 10 steps): 27 s on 4 vCPUs (Intel Xeon).", "r²SCAN+rVV10 single point with band energies (10 atoms, 3×3×3 k-mesh, bands at 46 k-points): 9 s on 16 vCPUs (AMD EPYC).", "r²SCAN+rVV10 single point with band energies (10 atoms, 3×3×3 k-mesh, bands at 3 k-points): 8 s on 4 vCPUs (Intel Xeon).", "r²SCAN+rVV10+SOC single point with band energies, 2 runs (10 atoms, 16 k-points): 8 s (bands at 6 k-points) and 13 s (with a search for the band edges over many further k-points) on 16 vCPUs (Intel Xeon).", "Together these used 14 vCPU-minutes."]}}